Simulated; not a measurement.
{"formula": "Ag25Bi3O18", "space_group": "P-3", "property": "point defect", "of": {"defect": "Cl on O's site", "site": ["O", "6g", 0.1564, 0.4646, 0.0556]}, "method": {"name": "r²SCAN supercell at one k-point, searched from several starting structures in PBEsol, relaxed in VASP, given its energies by single points in our DFT code, corrected for its size, and set against HSE06's band edges", "program": "VASP 6.6.1 for the supercells' structures, with our DFT code for their energies, our DFT code for the band edges and the permittivity, and pydefect 0.10.1 for the correction", "known_error": "Twenty donors' levels were 0.15 eV from measured ones on average, but the seven deeper than 0.1 eV were 0.4 off and the worst 1.4; formation energies were 0.5 eV off for Schottky and Frenkel pairs, nearly all in halides, and a like calculation of neutral oxygen vacancies was 0.8 eV off. All those tests but the oxygen vacancies' had VASP's energies for the supercells, and not our DFT code's. The cells weren't relaxed again in our DFT code, which would usually change the energies only slightly."}, "notes": ["Only the nearest neighbours are listed, so longer bonds may be left out.", "The remaining notes are on the crystal's structure and ground state.", "r²SCAN puts Cu's and Ag's filled d levels too high, so such a compound's gap is typically 0.8 to 1.5 eV too narrow, and can close."], "caution": "Some of these results are doubtful; see the notes after them.", "structure": {"cell": {"a": 11.59, "c": 6.276}, "sites": [["Ag", "1a", 0, 0, 0], ["Ag", "3e", 0.5, 0, 0], ["Ag", "3f", 0.5, 0, 0.5], ["Ag", "6g", 0.0186, 0.2676, 0.1551], ["Ag", "6g", 0.0501, 0.7439, 0.3382], ["Ag", "6g", 0.234, 0.4831, 0.7465], ["Bi", "1b", 0, 0, 0.5], ["Bi", "2d", "1/3", "2/3", 0.2315], ["O", "6g", 0.0756, 0.1715, 0.7032], ["O", "6g", 0.1564, 0.4646, 0.0556], ["O", "6g", 0.1835, 0.6742, 0.4451]], "relaxed_in": "r²SCAN", "starting_structure": "a measured one from the Crystallography Open Database"}, "values": {"host_band_gap_eV": 1.1, "stable_charges": [1, 0], "further_charges_may_be_stable": true, "transition_levels": [{"charges": "+1/0", "above_valence_band_eV": null, "below_conduction_band_eV": null}], "formation_energy_with_fermi_level_at_valence_band_top_eV": {"+1": -0.19, "0": null}, "formation_energy_with_fermi_level_in_mid_gap_eV": 0.35, "growth_for_these_energies": {"chemical_potentials_from_elements_at_0_K_eV": {"Cl": -1.24, "O": -0.38}, "in_equilibrium_with": ["solid Ag₅BiO₄ from the Materials Project", "solid AgCl from the Materials Project", "solid Ag₃O from the Materials Project"]}}, "ground_state": {"method": "r²SCAN", "program": "our DFT code", "energy_above_hull_meV_per_atom": 0, "magnetic_order": "none"}, "notes_on_the_results": {"notes": ["Charges from +1 to −1 were calculated, in a supercell of 92 atoms whose images lie 11.6 Å apart. There, at one mean-value k-point, away from Γ, VASP relaxed twelve defect structures with PBEsol, and then, with r²SCAN, the best at each charge that the defect held. A relaxation stops, often at its first step in the second functional, once it is predicted to gain under 4 meV more in the first or 8 meV in the second, and that gain is counted. One that runs out of steps may have up to 50 meV left. The size correction (after Kumagai and Oba) uses a static permittivity taken as 14.0 to 14.9 by axis. In our DFT code's perturbation theory with r²SCAN a polar vibration is too near zero in frequency to fix the permittivity, and that vibration is taken as real and very soft. That functional gives this crystal a direct gap of only 0.43 eV, so the permittivity is a rough one, from a coarse k-mesh that avoids the points of high symmetry. Of three sites it is on the one that is lowest at a charge of +1, by 0.26 and 0.67 eV in PBEsol. Its other charges were started only there, and on another site its levels may differ.", "Aligned by the mean electrostatic potential, HSE06's valence-band top lies 0.62 eV below r²SCAN's, and its conduction-band bottom 0.12 eV above r²SCAN's, whose gap is 0.35 eV with the supercell's settings. These values leave out spin–orbit coupling, which hardly changes the ground state's gap. Unless it is said below, a deep level stays put while those edges move, so its depth changes by that edge's shift.", "The formation energies and levels are from single points in our DFT code with r²SCAN, at the same k-point, on the structures that VASP relaxed: the perfect cell's and the defect's at a charge of +1. The elements' energies are our DFT code's too, as the chemical potentials are. The structures, the spins, the orbitals that decide which states count and the band masses are VASP's. So are r²SCAN's own gap and band edges above.", "The level (+1/0) isn't settled: at a charge of 0, not every starting structure settled in the search for a distortion that traps its electron. It isn't known whether the defect can turn negative.", "At a charge of +1, it has 3 Ag at 2.36 to 2.73 Å, where O had 3 Ag at 2.08 to 2.12 Å and 1 Bi at 2.47 Å (of which 1 Bi is now 3.09 Å away), and lies 0.6 Å off the site, and 2 Ag atoms have moved 1.2 to 1.6 Å away from the defect's site.", "By these energies the crystal can't form from O₂ at 1000 K and 1 bar (−1.10 eV for O), so the growth that needs the least of that gas is taken, whether or not it is the best.", "At a charge of −1 the extra electrons spread widely from each of the search's usual starting structures that settled in PBEsol, whose conduction band lies too low. So four distorted starting structures were relaxed again at a k-point where that band lies 0.27 eV higher. None gave a settled structure with those electrons localised in the gap. A DX centre isn't ruled out.", "These further numbers aren't settled. With a calculated band mass of 0.58 free-electron masses, a hydrogen-like model would bind the electron at a charge of 0 by roughly 0.037 eV.", "These numbers aren't settled, and are only for information. With the Fermi level at the valence-band top, the formation energy came out at 0.87 eV or less at a charge of 0. A bound isn't a run's energy, but that of the next charge with a weakly bound carrier added.", "With the Fermi level less than 0.19 eV above the valence-band top its energy is below zero, so it would form until it had pushed the Fermi level back. The supercell's shape and volume were held, and the strain around this Cl reaches its images, so the formation energies may be too high or too low.", "The remaining notes are on the crystal's structure and ground state.", "The ground state's band edges weren't searched for again with spin–orbit coupling, so its gap with that may be too wide."]}, "run_times": {"this_property": ["Our DFT code, r²SCAN single point, 3 runs: from 36 s (46 atoms, 16 k-points) to 62 s (92 atoms, 1 k-point, charged cell) on 4 vCPUs (Intel Xeon), summing to 2.6 min.", "Our DFT code, HSE06 single point with band energies (46 atoms, 9 k-points, bands at 1 k-point): 2.6 min on 32 vCPUs (AMD EPYC).", "Our DFT code, r²SCAN single point with band energies (46 atoms, 36 k-points, bands at 4 k-points): 46 s on 4 vCPUs (AMD EPYC 9R45).", "Our DFT code, r²SCAN DFPT permittivity and Born charges with their ground state (46 atoms, 16 k-points): 35 min on 16 vCPUs (AMD EPYC).", "Our DFT code, r²SCAN DFPT Γ-point phonons with their ground state (46 atoms, 16 k-points): 11 h on 16 vCPUs (AMD EPYC).", "pydefect, finite-size charge corrections, 11 runs: 2 s each on 4 vCPUs (AMD EPYC), summing to 22 s.", "Its runs, timed or not, include those on the perfect crystal, and any on an element, but not those behind its hull of competing phases."]}}